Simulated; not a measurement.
{"formula": "SnSiSe3", "space_group": "P2_1/c", "property": "point defect", "of": {"defect": "Sn vacancy"}, "method": {"name": "HSE06 supercell at one k-point, with the atoms held where r²SCAN+rVV10 left them after a search in PBEsol, and corrected for its size", "program": "VASP 6.6.1, with our DFT code for the band gap and the permittivities, and pydefect 0.10.1 for the correction", "known_error": "This sort of defect wasn't checked systematically, but donors' levels deeper than 0.1 eV were 0.3 eV from measured ones on average, and anion vacancies' 0.5 eV; it binds localised holes less deeply than our study in r²SCAN, by up to 2 eV in the widest gaps."}, "notes": ["Charges from +2 to −2 were calculated, in a supercell of 60 atoms whose images lie 10.9 Å apart. There, at one mean-value k-point, away from Γ, VASP relaxed 41 defect structures with PBEsol, and then, with r²SCAN+rVV10, the best at each charge that the defect held. A relaxation stops, often at its first step in the second functional, once it is predicted to gain under 4 meV more in the first or 8 meV in the second, and that gain is counted. One that runs out of steps may have up to 50 meV left. The size correction (after Kumagai and Oba) uses a static permittivity of 9 to 29 by axis.", "The remaining notes are on the crystal's structure and ground state.", "The gap in r²SCAN+rVV10 is typically 20 to 30% too narrow, by our tests."], "caution": "Some of these results are doubtful; see the notes after them.", "structure": {"cell": {"a": 7.502, "b": 10.893, "c": 7.007, "beta": 105.83}, "sites": [["Sn", "4e", 0.1307, 0.0617, 0.2821], ["Si", "4e", 0.3125, 0.7151, 0.4887], ["Se", "4e", 0.0481, 0.6756, 0.9072], ["Se", "4e", 0.23, 0.5156, 0.4224], ["Se", "4e", 0.5102, 0.7237, 0.8065]], "relaxed_in": "r²SCAN+rVV10", "starting_structure": "a calculated one from the Alexandria database"}, "values": {"host_band_gap_eV": 2.21, "stable_charges": [2, 0, -2], "transition_levels": [{"charges": "+2/0", "above_valence_band_eV": 0.06, "below_conduction_band_eV": 2.15}, {"charges": "0/-2", "above_valence_band_eV": 0.64, "below_conduction_band_eV": 1.57}]}, "ground_state": {"method": "r²SCAN+rVV10", "program": "our DFT code", "energy_above_hull_meV_per_atom": 10, "magnetic_order": "none"}, "notes_on_the_results": {"notes": ["VASP then ran HSE06 on six of the defect's structures and on the perfect cell, with the atoms held. Those are the states that were stable in r²SCAN or might become so, and the hybrid hasn't tested any other charge. The valence-band top is the perfect cell's highest level, moved by r²SCAN's step from its k-point to the true top, and the gap of 2.2 eV is HSE06's by our DFT code. These values leave out spin–orbit coupling, which narrows the ground state's gap by 0.04 eV.", "As the Fermi level rises through the gap, the defect's charge goes from +2 to 0, then −2. (+2/0) lies 0.06 eV above the valence-band top and 2.15 eV below the conduction-band bottom. It takes more than one electron at once (negative U), and there the charge +1 lies 0.30 eV higher. (0/−2) lies 0.64 eV above the valence-band top and 1.57 eV below the conduction-band bottom. It takes more than one electron at once (negative U), and there the charge −1 lies 0.13 eV higher.", "Counting from the valence-band top, the study from r²SCAN+rVV10's energies, in the same gap, has (+2/0) at 0.04 eV; (0/−1) unsettled at 0.38 eV; (−1/−2) at 0.60 eV. That study's energy at a charge of −1 isn't plain r²SCAN's, whose self-interaction tends to spread a carrier. The trapped hole's energy is taken from its orbital, as calculated in the same structure without that carrier. Not all of that study's levels are settled.", "At a charge of −2, its 5 nearest Se (at first 2.74 to 3.28 Å away) move by up to 0.1 Å outwards and 0.1 Å inwards. At a charge of 0, its 5 nearest Se (at first 2.74 to 3.28 Å away) move by up to 0.2 Å outwards and 0.5 Å inwards, and two Se have formed a bond of 2.41 Å. At a charge of +2, its 5 nearest Se (at first 2.74 to 3.28 Å away) move by up to 0.4 Å outwards and 0.5 Å inwards, and two Se have formed a bond of 2.40 Å.", "With self-interaction taken out, the study in r²SCAN traps a hole 0.60 eV from the valence-band top, at a charge of −1. Methods can differ by half an eV or more on such a carrier, even on one structure.", "At a charge of +2 at least one starting structure didn't settle, or rearranged the whole cell, and is left out. At a charge of 0 or above, the vacancy's holes can bond the anions around it in many ways. So further starting structures brought those anions together, or moved one towards the empty site. The most promising new structures, if any, were also relaxed in r²SCAN+rVV10, and count where it finds them clearly lower. A still lower one isn't ruled out. That near the valence-band top, and at so high a charge, (+2/0) may not lie in the gap at all, given the error of the correction for the cell's size."]}, "run_times": {"this_property": ["Our DFT code, r²SCAN single point (20 atoms, 20 k-points): 14 s on 4 vCPUs (AMD EPYC).", "Our DFT code, r²SCAN single point (20 atoms, 90 k-points): 15 s on 16 vCPUs (AMD EPYC).", "Our DFT code, r²SCAN single point with band energies, 6 runs (20 atoms): from 10 s (20 k-points, bands at 15 k-points) to 21 s (20 k-points, bands at 62 k-points) on 16 vCPUs, summing to 86 s.", "Our DFT code, r²SCAN single point with band energies (20 atoms, 20 k-points, bands at 4 k-points): 18 s on 4 vCPUs (AMD EPYC).", "Our DFT code, HSE06 single point with band energies (20 atoms, 20 k-points, bands at 4 k-points): 3.2 min on 32 vCPUs (Intel Xeon).", "Our DFT code, r²SCAN DFPT Γ-point phonons, permittivity and Born charges with their ground state (20 atoms, 36 k-points, further k-points of its own for the field's response): 4.3 min on 16 vCPUs (Intel Xeon).", "pydefect, finite-size charge corrections, 45 runs: 2 to 6 s each on 4 vCPUs, summing to 2.0 min.", "Its runs, timed or not, include those on the perfect crystal, and the semilocal search for the defect's structures."]}}